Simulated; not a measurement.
{"formula": "Li3LaU2Se6", "space_group": "C2/m", "property": "electric field gradients and quadrupole couplings", "method": {"name": "r²SCAN", "program": "dft", "known_error": "In our tests on 74 crystals, none a known magnet or with a U, 83 quadrupole couplings lay typically 10% from the measured ones, but small ones can be far off, and in four salts with nearly degenerate d orbitals Fe's Mössbauer splittings were mostly 1.6 to 3 times too large."}, "notes": ["The gradients are for atoms at rest. Vzz is the tensor's principal value of largest size. A coupling is the size of eQVzz/h, for the isotope's tabulated quadrupole moment Q (Stone, IAEA, INDC(NDS)-0833, 2021). A site's number counts its element's sites in the structure's order.", "Spin–orbit coupling is left out, which can move the gradients at and beside U. In our tests it moved some heavy elements' by next to nothing, and Bi's in Bi₂Se₃ by over half.", "The remaining notes are on the crystal's structure and ground state.", "A partly filled 5f shell has several states in r²SCAN, and a calculation can end in one that is up to 0.1 eV per atom above the lowest, with another gap and another ranking of the magnetic orders.", "The ground state's moments on uranium are the spins alone, without the orbital moments that spin–orbit coupling brings. The real moments on uranium, and their order, may be quite different, or they may vanish.", "r²SCAN puts the filled 5f levels of uranium too high and the empty ones too low, so the real gap may be much wider than r²SCAN's.", "r²SCAN can choose the wrong magnetic order, or give one to a crystal that really has none."], "caution": "Some of these results are doubtful; see the notes after them.", "values": {"sites": {"Li1": {"Vzz_1e21_V_per_m2": -0.028, "asymmetry": 0.82, "isotope": "7Li", "quadrupole_coupling_size_MHz": 0.028, "highest_NQR_line_MHz": 0.015}, "Li2": {"Vzz_1e21_V_per_m2": 0.02, "asymmetry": 0.27, "isotope": "7Li", "quadrupole_coupling_size_MHz": 0.02, "highest_NQR_line_MHz": 0.01}, "La": {"Vzz_1e21_V_per_m2": 3.13, "asymmetry": 0.07, "Vzz_axis": "at 56° to its shortest bond (to Se)", "isotope": "139La", "quadrupole_coupling_size_MHz": 15.6, "highest_NQR_line_MHz": 3.34}, "U": {"Vzz_1e21_V_per_m2": null}, "Se1": {"Vzz_1e21_V_per_m2": -0.55, "asymmetry": 0.32}, "Se2": {"Vzz_1e21_V_per_m2": -0.7, "asymmetry": 0.44}}}, "structure": {"cell": {"a": 7.304, "b": 12.654, "c": 6.971, "beta": 110.39}, "sites": [["Li", "2a", 0, 0, 0], ["Li", "4g", 0, 0.3297, 0], ["La", "2d", 0, 0.5, 0.5], ["U", "4h", 0, 0.1663, 0.5], ["Se", "4i", 0.2469, 0, 0.7602], ["Se", "8j", 0.2444, 0.1699, 0.2418]], "relaxed_in": "r²SCAN", "starting_structure": "a calculated one from the Alexandria database"}, "ground_state": {"method": "r²SCAN", "program": "dft", "energy_above_hull_meV_per_atom": 29, "magnetic_order": "ferromagnetic", "kind_of_order_is_decided_in_this_method": false}, "notes_on_the_results": {"notes": ["In 10²¹ V/m², Vzz comes out as +3.74 (asymmetry 0.06) at U. That isn't given as a value, since the f shell may be partly filled, and this calculation can't be relied on for which of its orbitals are filled.", "The gradients are those of the magnetic state, whose order, uneven filling of the orbitals or slight distortion can give a site a gradient or an asymmetry that the structure's symmetry forbids. Where it makes a site's atoms differ, the largest is given. Vzz runs from −0.70 to −0.66 at Se2. An NQR line leaves out the hyperfine field of that order, which would split it.", "Where the asymmetry is near 1, Vzz's sign and axis say little.", "The remaining notes are on the crystal's structure and ground state.", "The magnetic order is undecided, since an order that lay near or below parallel spins in rougher runs has no final run on this structure.", "A distortion to a lower symmetry shifts atoms by up to 0.01 Å, which is averaged out in the structure that is given."]}, "run_times": {"this_property": ["r²SCAN single point with electric field gradients, with its SCF unconverged, 2 runs (24 atoms, spin-polarised): 33 min (144 k-points) and 84 min (315 k-points) on 16 vCPUs (Intel Xeon).", "r²SCAN single point with electric field gradients (24 atoms, 315 k-points, spin-polarised): 2.0 h on 16 vCPUs (Intel Xeon).", "r²SCAN single point with electric field gradients (24 atoms, 144 k-points, spin-polarised): 31 min on 32 vCPUs (Intel Xeon).", "Together these used 79 vCPU-hours."]}}